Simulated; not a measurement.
{"formula": "Gd2Zn(SO4)2(TeO3)2", "space_group": "P-1", "property": "vacancy", "of": {"defect": "S vacancy", "charge": 0}, "method": {"name": "r²SCAN supercell, relaxed in a fixed cell", "program": "dft", "known_error": "In 25 pure metals the vacancy's energy was 0.3 eV from the measured one on average and up to 1.1 eV off, and five vacancies other than O's in compounds with a gap were 0.2 to 1.1 eV too low; no alloy or metallic compound was checked, and of magnetic compounds only two oxides, whose O vacancies were 0.3 and 0.9 eV too high."}, "notes": ["It is in a ferromagnetic supercell of 105 atoms that repeats every 10.9 Å.", "In the compound the chemical potential of S is at most its element's, and wherever it is lower, the vacancy costs less by as much.", "Only the neutral defect was calculated, though in a crystal with a gap a charged one may cost less.", "The values leave out spin–orbit coupling.", "The remaining notes are on the crystal's structure and ground state.", "The gap in r²SCAN is typically 20 to 30% too narrow, by our tests.", "With spin–orbit coupling a gap in r²SCAN is usually too narrow, so it needn't be nearer the real one than the gap without.", "r²SCAN can choose the wrong magnetic order, or give one to a crystal that really has none."], "caution": "The crystal's structure or ground state is in some doubt; see the notes after the results.", "values": {"formation_energy_with_its_atom_put_in_its_element_eV": 8.81, "the_same_with_no_atom_moved_eV": 15.09, "element_as": "orthorhombic S₈ (space group Fddd)", "change_of_net_moment_muB": null}, "structure": {"cell": {"a": 5.286, "b": 7.879, "c": 8.147, "alpha": 64.13, "beta": 73.21, "gamma": 85.59}, "sites": [["Gd", "2i", 0.0813, 0.2516, 0.5167], ["Zn", "1a", 0, 0, 0], ["Te", "2i", 0.4837, 0.7293, 0.1587], ["S", "2i", 0.2363, 0.7526, 0.7522], ["O", "2i", 0.1057, 0.5912, 0.7567], ["O", "2i", 0.1281, 0.7721, 0.9303], ["O", "2i", 0.1798, 0.9218, 0.589], ["O", "2i", 0.2503, 0.924, 0.1638], ["O", "2i", 0.253, 0.5627, 0.3921], ["O", "2i", 0.2801, 0.1923, 0.7512], ["O", "2i", 0.4764, 0.2688, 0.281]], "relaxed_in": "r²SCAN", "starting_structure": "a calculated one from the Materials Project"}, "ground_state": {"method": "r²SCAN", "program": "dft", "energy_above_hull_meV_per_atom": 0, "magnetic_order": "ferromagnetic", "kind_of_order_is_decided_in_this_method": false}, "notes_on_the_results": {"notes": ["Relaxing moves the nearest atoms: 4 O by between 0.12 Å inwards and 0.13 Å outwards. That counts only the distance from the site, and the whole move is up to 1.58 Å. The distances that shorten by 0.4 Å or more, to under 3.6 Å, are 1 Gd–O from 4.15 to 2.51 Å, 2 O–O from 2.43 to 1.32 Å, 1 Gd–O from 3.86 to 3.36 Å, 2 Gd–O from 4.20 to 3.45 Å, 1 O–Te from 3.17 to 2.67 Å, 1 O–Zn from 3.52 to 2.87 Å and 8 more, which may include new bonds.", "The vacancy puts spin on anions, and its direction against the crystal's spins wasn't searched, so its moment is unsure. The crystal's gap in r²SCAN is 4.35 eV, and the vacancy leaves 2.0 electrons in it, about 0.7 eV above the valence band, and 1.0 electrons in it, about 1.1 eV above the valence band, and 2.0 empty states in it, about 2.5 eV above the valence band. Further empty levels lie down to about 0.1 eV under the conduction band, and further filled levels lie up to about 0.3 eV above the valence band.", "A learned potential (PET-OMat) gave DFT its first guess. It also pushed the atoms around this vacancy to look for other minima, and the lowest that it reached in that way led DFT to a higher form. Ten further starting structures for DFT had a new bond or two between the vacancy's anions, or one anion moved into the empty site. One of the first kind gave the lowest form. The lowest form with a new pair of O that had no moment was also relaxed with spin started on those atoms. As that spin died, it was relaxed again with its net moment held at first. That gave no clearly lower form. Also relaxed: the same site from a starting structure with bonded anions, 0.06 eV higher (its largest move is O's 2.55 Å, its shortest new contact is O–O at 1.32 Å and its highest filled level lies about 1.2 eV above the valence band); the same site from a pushed guess, 0.34 eV higher (its largest move is O's 1.92 Å, its shortest new contact is O–O at 1.30 Å and its highest filled level lies about 1.9 eV above the valence band); the same site from a starting structure with spin on its paired O, 0.37 eV higher (its largest move is O's 1.77 Å, its shortest new contact is O–O at 1.24 Å and its highest filled level lies about 1.6 eV above the valence band); the same site from a starting structure with bonded anions, 1.00 eV higher; the same site from a starting structure with an anion in the empty site, 1.02 eV higher; the same site from a starting structure with an anion in the empty site, 1.08 eV higher; the same site from a starting structure with an anion in the empty site, 1.13 eV higher; the same site from a starting structure with an anion in the empty site, 1.38 eV higher; the same site from a starting structure with bonded anions, 1.90 eV higher; the same site from a starting structure with bonded anions, 2.48 eV higher; the same site from a starting structure with bonded anions, 2.71 eV higher; the same site from the undistorted crystal, 2.74 eV higher.", "The remaining notes are on the crystal's structure and ground state.", "The magnetic order is undecided, since the lowest states are too close to rank with confidence."]}, "run_times": {"this_property": ["The learned potential PET-OMat, relaxations of a supercell with a vacancy (104 atoms, 1 defect position): 3.2 min on 16 vCPUs (Intel Xeon).", "r²SCAN relaxation in a fixed cell, 13 runs (4 k-points, spin-polarised): from 1.9 min (105 atoms, 6 steps) to 17 min (104 atoms, 21 steps) on 16 vCPUs, summing to 66 min.", "r²SCAN single point, 5 runs (spin-polarised): from 17 s (21 atoms, 60 k-points) to 6.6 min (104 atoms, 12 k-points) on 16 vCPUs (Intel Xeon), summing to 17 min.", "r²SCAN single point (21 atoms, 20 k-points, spin-polarised): 52 s on 4 vCPUs (Intel Xeon).", "r²SCAN relaxation in a fixed cell, 3 runs (104 atoms, 4 k-points, spin-polarised): from 1.7 min (2 steps) to 11 min (10 steps) on 16 vCPUs (Intel Xeon), summing to 15 min.", "Together these used 27 vCPU-hours.", "Its runs, timed or not, include those on the perfect crystal, but not any shared ones behind its element's energy."]}}